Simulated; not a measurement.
{"property": "formation energy and charge levels of a defect in a 2D semiconductor or insulator", "host": "monolayer BiOCl (matlockite type)", "formula": "BiOCl", "defect": "the atoms of OH on a site of Cl", "symbol": "OH_Cl", "series": ["Groups on a site of Cl, in monolayer BiOCl, with what is put in changing", "Monolayers with OH on the site of an anion, with the host changing"], "method": "Plane-wave PAW DFT in our DFT code, on a free-standing monolayer that repeats only in its plane, with no symmetry and no vibrations. r²SCAN+rVV10 made 97 rough relaxations in a cell of 54 sites at one k-point, from different sites, remade bonds, random moves and net spins, and from the lowest neutral shapes among 120 relaxations in a learned potential. The search had no starts from the learned potential PET-MAD. In 3,051 other cases its starts gave a neutral form over 0.1 eV (4% of a typical gap) below the other first starts' in 1.0%, and such a form of another defect in 2.4%. That test covered only neutral states. r²SCAN+rVV10 relaxed the lowest few at each charge in the main cell of 150 sites at Γ, and HSE06, which has no dispersion here, relaxed the lowest few of those, and each charge's shape at the next. r²SCAN+rVV10 also tried HSE06's lowest. rev-vdW-DF2 relaxed only r²SCAN+rVV10's lowest, or failing that HSE06's. Each of these three functionals has its own lattice, which is held. Forces were brought under 0.025 eV/Å. The charges from −2 to +2 were tried. The screened hybrid is a single point on HSE06's structure. It is r²SCAN with a share of exact exchange that follows the sheet's calculated screening, from 16% at short range to 100% at long range. Spin–orbit coupling is only in the values that name it, which are single points with any moment along the normal. Each listed charge's lowest state in the main cell was tested by our DFT code's search for lower electronic states. A charged cell is corrected to a lone defect by our own form of the dielectric-slab correction (after Komsa and others, Phys. Rev. X 4, 031044), with r²SCAN+rVV10's static polarisabilities and the far atoms' potentials.", "lab_check_and_known_error": "This kind missed its lab check for levels, sites and ionisation energies, and passed it for the type of doping. The levels were measured by tunnelling in Mo and W dichalcogenides on substrates, while these sheets are free, and are themselves uncertain by 0.1 to 0.35 eV. With spin–orbit shifts added, HSE06's one-electron levels missed 21 measured depths by 0.30 eV on average (14% of the gap, against a mark of 10%), mostly by being shallower, and ordered 87% of clearly different pairs rightly. Its charge transition levels missed 12 by 0.29 eV (15%), the screened hybrid's by 0.27 (14%), and both ordered only 55% rightly. HSE06 had the measured type of doping in 24 of 26 cases, and the site, shape or spin in 10 of 14, some of them measured on thicker crystals, and two hosts' ionisation energies missed by 3% on average. Before doubtful measurements were set aside those were 25 of 29, 10 of 15 and, for three hosts, 6%. No formation energy was checked against a measurement. In r²SCAN+rVV10, and mostly in Mo and W dichalcogenides, a cell about twice as large moved formation energies and levels by 0.02 eV on average (under 1% of the mean energy or gap), though a shallow carrier's can move by 0.2. In that functional VASP repeated 49 formation energies to 0.02 eV on average (0.7% of their mean size), and 99 levels to under 0.01 eV (0.3% of the gap). In 59 cases from across this kind, a search with three times the starts found an HSE06 state that was over 0.1 eV lower (4% of a typical gap) at 10 of 195 charges, by up to 0.85 eV, though at none in a Mo or W dichalcogenide.", "definitions": "A defect counts as named while its guests stay near their sites and no other atom leaves its own by most of a bond. Other defects of the same atoms, such as swaps, weren't searched in full. Charge transition levels are thermodynamic, between the lowest shapes and spins found at each charge, and include the weakly screened energy of charging a sheet in vacuum. Of the band gaps, only the screened hybrid's and G₀W₀'s have that energy too, so a level just beyond another method's edge (a negative depth) can be inside a free sheet's gap. The screened hybrid's depths can be a few tenths of an eV too large, as its gap is mostly wider than G₀W₀'s and lacks spin–orbit coupling. A substrate or a dielectric would narrow the gap, and make donors and acceptors shallower. A carrier spreads over the cell if its mean weight on the outer half of the atoms is over 60% of that on all. A charge that is only such a carrier isn't counted, and a method that doesn't hold a charge has no value for its levels. A defect that is positive at mid-gap acts as a donor, and one that is negative as an acceptor, while a neutral one may still be a deep trap. There two charges are given where a level lies within 0.1 eV, and a neutral defect's spread carrier counts as given up. The screening length is 2π times the in-plane polarisability. One-electron levels are Kohn–Sham eigenvalues above that method's valence band, aligned by the far atoms with no charge correction. They're among the ten bands on either side of the last filled one, less those that spread over the cell. Without spin or spin–orbit coupling each holds two electrons. HSE06's solid reservoirs have r²SCAN+rVV10's cells, which are scaled to its own minimum unless they hold layers, chains or molecules. In a limit that is rich in one of the host's elements, the monolayer sets the other's, and no further compound is considered. A method in which the monolayer is unstable against its elements has no such limits. Heights count from the bent sheet, and nearest atoms are in Å from the defect's middle, with z along the normal. Moments are Hirshfeld's. A small v is a vacancy.", "notes": ["At the charge -1, HSE06 didn't hold a further electron at the defect."], "host_values": {"lattice_constants_Å": {"HSE06": [3.855], "r²SCAN+rVV10": [3.851], "rev-vdW-DF2": [3.877]}, "bonds_in_HSE06_Å": {"Bi–O": [2.3], "Bi–Cl": [3.06]}, "band_gap_eV": {"HSE06": 3.77, "screened hybrid": 4.93, "r²SCAN+rVV10": 3.2, "rev-vdW-DF2": 2.75, "r²SCAN+rVV10 with spin–orbit coupling": 2.85, "G₀W₀ from r²SCAN, on HSE06's structure": 4.82}, "valence_band_from_the_vacuum_eV": {"HSE06": -8.18, "screened hybrid": -8.81, "r²SCAN+rVV10": -7.71, "rev-vdW-DF2": -7.66, "r²SCAN+rVV10 with spin–orbit coupling": -7.74}, "static_screening_length_in_r²SCAN+rVV10_Å": 226.0, "carriers_trapped_by_the_perfect_sheet": {"about": "In the same cells and methods, the sheet with no defect was searched for a pair of holes or of electrons that traps itself, from joined atoms and broken bonds, and in HSE06 for a single carrier, from a few distortions. A positive depth means that they are lower trapped than in the band, and a negative one that the state is metastable. No barrier to trapping was calculated, and none of this was checked against a measurement.", "states": [{"carriers": "two electrons", "structure_in_HSE06": "Of the host's atoms, these have drawn together: Bi–Bi from 3.86 to 3.00 Å. Of the host's atoms, these have drawn apart: Bi–O from 2.30 to 2.90 Å and Bi–O from 2.30 to 2.91 Å.", "transition": "(0/-2)", "below_the_conduction_band_eV": {"HSE06": -0.48, "screened hybrid": 0.02, "r²SCAN+rVV10": -0.71}}, {"carriers": "a hole", "structure_in_HSE06": "No bond is made or broken. The largest moment is 0.16 μB, on Bi.", "transition": "(+1/0)", "above_the_valence_band_eV": {"HSE06": -0.05, "screened hybrid": 0.51}}, {"carriers": "two holes", "structure_in_HSE06": "One O lies 1.30 Å sideways from a site of O, with 1 O at 1.45 Å and 2 Bi at 2.29 Å. From it, that site's other neighbours are 3 O at 3.00 (×2) and 3.87 Å and 2 Bi at 3.45 Å.", "transition": "(+2/0)", "above_the_valence_band_eV": {"HSE06": 0.07, "screened hybrid": 0.5, "r²SCAN+rVV10": -0.53}}]}, "formation_energy_eV_per_formula_unit": {"HSE06": -3.67, "r²SCAN+rVV10": -4.31, "rev-vdW-DF2": -4.11}}, "formation_energy_when_neutral_eV": {"from O₂ gas, H₂ gas and Cl₂ gas": {"HSE06": -0.72, "r²SCAN+rVV10": -0.62, "rev-vdW-DF2": -0.67}}, "charge_with_the_Fermi_level_at_mid_gap": {"HSE06": "0", "screened hybrid": "0", "r²SCAN+rVV10": "0", "rev-vdW-DF2": "0"}, "charges_stable_within_the_gap": {"HSE06": [2, 0], "screened hybrid": [2, 0, -2]}, "charge_transition_levels": [{"transition": "(+2/+1)", "from_the_vacuum_eV": {"HSE06": -7.6, "screened hybrid": -7.74}, "above_the_valence_band_eV": {"HSE06": 0.57, "screened hybrid": 1.06}, "below_the_conduction_band_eV": {"HSE06": 3.2, "screened hybrid": 3.87}, "notes_on_the_results": {"caution": ["In HSE06 the charge +1 is never the lowest (negative U)."]}}, {"transition": "(+1/0)", "from_the_vacuum_eV": {"HSE06": -8.05, "screened hybrid": -8.11}, "above_the_valence_band_eV": {"HSE06": 0.13, "screened hybrid": 0.7}, "below_the_conduction_band_eV": {"HSE06": 3.64, "screened hybrid": 4.23}, "notes_on_the_results": {"caution": ["In HSE06 and the screened hybrid the perfect sheet's own level for trapped holes is deeper than this one or within 0.2 eV of it, so in this step the defect holds them little better, if at all. In HSE06 the charge +1 is never the lowest (negative U)."]}}, {"transition": "(0/-2)", "caution": "Some of these results are doubtful; see the notes after them.", "from_the_vacuum_eV": {"HSE06": -4.18, "screened hybrid": -4.17, "r²SCAN+rVV10": -4.04, "r²SCAN+rVV10 with spin–orbit coupling": -4.44}, "above_the_valence_band_eV": {"HSE06": 4.0, "screened hybrid": 4.64, "r²SCAN+rVV10": 3.68, "r²SCAN+rVV10 with spin–orbit coupling": 3.3}, "below_the_conduction_band_eV": {"HSE06": -0.23, "screened hybrid": 0.29, "r²SCAN+rVV10": -0.48, "r²SCAN+rVV10 with spin–orbit coupling": -0.45}, "notes_on_the_results": {"caution": ["In the screened hybrid the two carriers come together (negative U), as no stable state was found at the charge -1."]}}, {"transition": "(+2/0)", "from_the_vacuum_eV": {"HSE06": -7.83, "screened hybrid": -7.93, "r²SCAN+rVV10": -7.82, "rev-vdW-DF2": -7.88, "r²SCAN+rVV10 with spin–orbit coupling": -7.81}, "above_the_valence_band_eV": {"HSE06": 0.35, "screened hybrid": 0.88, "r²SCAN+rVV10": -0.11, "rev-vdW-DF2": -0.22, "r²SCAN+rVV10 with spin–orbit coupling": -0.07}, "below_the_conduction_band_eV": {"HSE06": 3.42, "screened hybrid": 4.05, "r²SCAN+rVV10": 3.3, "rev-vdW-DF2": 2.97, "r²SCAN+rVV10 with spin–orbit coupling": 2.92}}], "agreement_of_the_methods": "HSE06, r²SCAN+rVV10 and rev-vdW-DF2 agree on the sign of the formation energy from the elements, and span 0.10 eV, or 14% of the largest. HSE06, screened hybrid, r²SCAN+rVV10 and rev-vdW-DF2 agree on its charge at mid-gap. From the vacuum, the 2 functionals' (+2/+1) levels span 0.14 eV, or 4% of HSE06's gap. From the vacuum, the 2 functionals' (+1/0) levels span 0.06 eV, or 2% of HSE06's gap. From the vacuum, the 3 functionals' (0/-2) levels span 0.14 eV, or 4% of HSE06's gap. From the vacuum, the 4 functionals' (+2/0) levels span 0.11 eV, or 3% of HSE06's gap.", "states": [{"charge": 2, "method": "HSE06", "net_spin_μB": 0, "structure": "One O lies 0.21 Å inwards and 1.29 Å sideways from a site of Cl, with 1 H at 0.97 Å and 1 Bi at 2.06 Å. From it, that site's other neighbours are 4 O at 2.79 (×2) and 3.81 (×2) Å and 3 Bi at 3.30 (×2) and 4.26 Å. One H lies 0.67 Å beyond the sheet's outer plane of atoms, leaning from its nearest atom, with 1 O at 0.97 Å. Of the host's atoms, these have drawn together: Bi–Cl from 3.06 to 2.57 Å. Of the host's atoms, these have drawn apart: Bi–Cl from 3.06 to 3.95 Å.", "Bader_charges_e": ["O -1.11", "H +0.61"], "one_electron_levels_in_the_gap_eV": {"HSE06": ["2.19: empty, 51% on O, 30% on Bi, 17% on Cl"], "r²SCAN+rVV10 with spin–orbit coupling": ["1.16 (×2): empty"]}, "charge_correction_eV": 2.21, "nearest_atoms": ["O -0.14 0.15 2.43", "H 0.14 -0.15 3.31", "Bi 0.88 -0.87 0.95", "O -1.01 -0.88 -0.01", "O 0.89 1.02 -0.01", "Cl 2.19 -2.18 2.74", "Bi -3.02 -0.94 1.25", "Bi -3.03 3.04 1.23", "Bi 0.95 3.03 1.25", "Cl -1.18 -2.92 2.63", "Cl 2.92 1.19 2.62", "O -2.95 1.04 0.01", "O -1.03 2.96 0.01", "Cl -1.03 4.89 2.64", "Cl -4.88 1.03 2.65", "O 0.85 -2.75 0.00", "O 2.76 -0.84 0.00", "Bi -1.11 1.12 -1.32"]}, {"charge": 1, "method": "HSE06", "net_spin_μB": 1, "structure": "One O lies 0.35 Å inwards and 0.70 Å sideways from a site of Cl, with 1 H at 0.96 Å and 1 Bi at 2.26 Å. From it, that site's other neighbours are 4 O at 2.79 (×2) and 3.36 (×2) Å and 3 Bi at 3.01 (×2) and 3.64 Å. One H lies 0.60 Å outwards and 0.85 Å sideways from a site of Cl, with 1 O at 0.96 Å.", "largest_moments_μB": ["O 0.27", "Bi 0.18", "O 0.12", "O 0.12", "Cl 0.10"], "Bader_charges_e": ["O -1.12", "H +0.59"], "one_electron_levels_in_the_gap_eV": {"HSE06": ["0.99: down, empty, 53% on O, 25% on Bi, 20% on Cl"]}, "charge_correction_eV": 0.58, "nearest_atoms": ["O -0.05 0.05 2.27", "H 0.05 -0.05 3.23", "Bi 1.33 -1.33 1.15", "O -0.53 -1.38 -0.07", "O 1.38 0.53 -0.07", "Bi -2.47 -1.40 1.21", "Bi 1.40 2.47 1.21", "Bi -2.51 2.51 1.20", "Cl 3.24 0.47 2.62", "Cl -0.48 -3.24 2.62", "O -2.45 0.54 -0.03", "O -0.54 2.45 -0.03", "Bi -0.57 0.57 -1.34", "Cl -0.54 4.36 2.64", "Cl -4.36 0.54 2.64", "O 1.37 -3.29 -0.04", "O 3.29 -1.37 -0.04", "Cl 3.18 -3.18 2.62", "O 3.29 2.46 -0.03", "O -2.47 -3.29 -0.03"]}, {"charge": 0, "method": "HSE06", "net_spin_μB": 0, "structure": "One O lies 0.50 Å inwards and 0.33 Å sideways from a site of Cl, with 1 H at 0.96 Å and 1 Bi at 2.36 Å. From it, that site's other neighbours are 4 O at 2.75, 2.83, 3.04 and 3.12 Å and 3 Bi at 2.76, 2.98 and 3.21 Å. One H lies 0.47 Å outwards and 0.33 Å sideways from a site of Cl, with 1 O at 0.96 Å.", "Bader_charges_e": ["O -1.27", "H +0.56"], "one_electron_levels_in_the_gap_eV": {"HSE06": [], "r²SCAN+rVV10 with spin–orbit coupling": []}, "nearest_atoms": ["O 0.00 -0.01 2.14", "H 0.00 0.01 3.10", "Bi 1.61 -1.50 1.29", "O -0.17 -1.65 -0.07", "Bi -2.05 -1.60 1.22", "O 1.76 0.29 -0.06", "Bi 1.75 2.21 1.20", "O -2.08 0.29 -0.06", "Bi -2.10 2.23 1.19", "O -0.17 2.21 -0.06", "Bi -0.18 0.31 -1.34", "Cl -0.16 -3.51 2.66", "Cl 3.61 0.27 2.67", "Cl -3.97 0.28 2.66", "Cl -0.17 4.10 2.65", "O 1.75 -3.60 -0.05", "O 3.72 -1.63 -0.05", "O -2.09 -3.56 -0.02"]}, {"charge": -2, "method": "HSE06", "net_spin_μB": 0, "structure": "One O lies 0.24 Å inwards and 0.97 Å sideways from a site of Cl, with 1 H at 0.96 Å and 2 Bi at 2.37 Å. From it, that site's other neighbours are 4 O at 2.69, 3.06 (×2) and 3.92 Å and 2 Bi at 3.23 Å. One H lies 0.72 Å outwards and 1.08 Å sideways from a site of Cl, with 1 O at 0.96 Å. Of the host's atoms, these have drawn together: Bi–Bi from 3.86 to 3.05 Å. Of the host's atoms, these have drawn apart: Bi–O from 2.30 to 2.85 Å (×2) and Bi–O from 2.30 to 2.95 Å (×2).", "Bader_charges_e": ["O -1.28", "H +0.56"], "one_electron_levels_in_the_gap_eV": {"HSE06": ["2.28: filled, 64% on Bi, 25% on O, 10% on Cl"], "r²SCAN+rVV10 with spin–orbit coupling": ["1.95 (×2): filled"]}, "charge_correction_eV": 2.05, "nearest_atoms": ["O 0.00 -0.06 2.47", "H 0.00 0.06 3.43", "Bi -1.82 0.96 1.37", "Bi 1.83 0.96 1.37", "Bi -1.52 -2.76 1.59", "Bi 1.53 -2.75 1.59", "O 0.00 1.01 0.00", "O -1.80 -0.98 0.18", "O 1.81 -0.98 0.18", "Cl 0.00 3.06 2.73", "O 0.00 -3.06 -0.05", "Cl 3.65 -0.98 2.80", "Cl -3.64 -0.98 2.80", "Bi 0.01 -0.97 -1.20", "Cl 0.01 -5.07 2.74", "O -1.91 2.93 -0.01", "O 1.92 2.92 -0.01", "O -3.86 0.93 0.05", "O 3.87 0.93 0.05"], "next_states_found": [{"higher_by_eV": {"HSE06": 0.05}, "net_spin_μB": 0, "structure": "One O lies 0.11 Å inwards and 1.10 Å sideways from a site of Cl, with 1 H at 0.97 Å and 2 Bi at 2.32 Å. From it, that site's other neighbours are 4 O at 2.75, 3.20 (×2) and 4.09 Å and 2 Bi at 3.45 Å. One H lies 0.13 Å sideways from a site of Cl, with 1 O at 0.97 Å. Of the host's atoms, these have drawn together: Bi–Bi from 3.86 to 3.16 Å. Of the host's atoms, these have drawn apart: Bi–O from 2.30 to 2.78 Å (×2), Bi–O from 2.30 to 2.85 Å and Bi–O from 2.30 to 2.86 Å."}]}], "run_times": ["r²SCAN+rVV10 single point in our DFT code (54 atoms): 20 s on 4 vCPUs (AMD EPYC).", "r²SCAN+rVV10 rough relaxations of the search, up to eight in turn, in our DFT code, 19 runs (55 atoms): 101 to 1,611 s each on 4 vCPUs (AMD EPYC 9755).", "relaxations with a learned potential, and not DFT (55 atoms): 10 s on one shared H100.", "r²SCAN+rVV10 single point in our DFT code, 5 runs (150 to 151 atoms): 66 to 212 s each on 16 vCPUs (AMD EPYC, AMD EPYC 9755).", "r²SCAN+rVV10 relaxation in our DFT code, 15 runs (151 atoms): 281 to 943 s each on 16 vCPUs (AMD EPYC 9755, Intel Xeon 6975P-C).", "HSE06 single point in our DFT code (150 atoms): 15 s on one H200.", "HSE06 relaxation in our DFT code, 12 runs (151 atoms): 18 to 48 s each on one H100.", "HSE06 search for a lower electronic state in our DFT code, 5 runs (151 atoms): 46 to 69 s each on one H100.", "r²SCAN+rVV10 search for a lower electronic state in our DFT code, 4 runs (151 atoms): 403 to 932 s each on 16 vCPUs (AMD EPYC 9755).", "screened hybrid single point in our DFT code (150 atoms): 45 s on one H200.", "screened hybrid single point with a search for a lower electronic state in our DFT code, 4 runs (151 atoms): 59 to 138 s each on one H100.", "rev-vdW-DF2 single point in our DFT code (150 atoms): 45 s on 16 vCPUs (AMD EPYC).", "rev-vdW-DF2 relaxation with a search for a lower electronic state in our DFT code, 4 runs (151 atoms): 261 to 804 s each on 16 vCPUs (AMD EPYC 9755).", "r²SCAN+rVV10 spin–orbit single point in our DFT code (150 atoms): 15 s on one H200.", "r²SCAN+rVV10 spin–orbit single point with a search for a lower electronic state in our DFT code, 3 runs (151 atoms): 16 to 23 s each on one H100."]}